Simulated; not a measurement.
{"formula": "HfTe", "space_group": "Pnma", "property": "band gap", "method": {"name": "HSE06, without phonons or spin–orbit coupling, but for the values that name the coupling", "program": "dft", "known_error": "In our tests HSE06 closed several narrow gaps, of up to 0.3 eV, and an optical one of 0.75 eV. A zero can also be false where the real crystal has a lower symmetry."}, "notes": ["The calculation keeps the crystal's symmetry, so it could miss a gap that needs orbitals or charges to order, or atoms to pair."], "caution": "The crystal's structure or ground state is in some doubt; see the notes after the results.", "values": {"band_gap_eV": 0.0, "band_gap_with_spin_orbit_eV": 0.0}, "structure": {"cell": {"a": 7.478, "b": 3.72, "c": 6.883}, "sites": [["Hf", "4c", 0.0089, 0.25, 0.1837], ["Te", "4c", 0.2049, 0.25, 0.5734]], "relaxed_in": "r²SCAN", "starting_structure": "a calculated one from the Alexandria database"}, "ground_state": {"method": "r²SCAN", "program": "dft", "energy_above_hull_meV_per_atom": 54, "band_gap_eV": 0.0, "band_gap_with_spin_orbit_eV": 0.0, "magnetic_order": "none"}, "notes_on_the_results": {"notes": ["When HSE06 is made self-consistent with spin–orbit coupling, there is still no gap.", "The remaining notes are on the crystal's structure and ground state.", "Another structure of this formula, one from Alexandria in space group P4/nmm, lies 27 meV per atom below the crystal."]}, "run_times": {"this_property": ["HSE06 single point with band energies (8 atoms, 72 k-points, bands at 8 k-points): 30 s on 16 vCPUs (AMD EPYC).", "r²SCAN+SOC single point with band energies (8 atoms, 160 k-points, with a search for the band edges over many further k-points): 22 s on 16 vCPUs (AMD EPYC).", "HSE06+SOC single point with band energies (8 atoms, 72 k-points, bands at 4 k-points): 6.5 min on 32 vCPUs (Intel Xeon).", "Together these used 3.7 vCPU-hours."]}}